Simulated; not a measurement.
{"material": "amorphous In₃₈Ga₃₅Sn₂₇ oxide", "nominal_atomic_percent": {"Ga": 13.28, "In": 14.42, "O": 62.05, "Sn": 10.25}, "how_its_cells_were_made": "The learned potential PET-MAD-S 1.6 cooled 6 melts of about 101 atoms (starting temperature 3800 to 4000 K) at 83 to 87 K/ps, with its pressure corrected to DFT's, to 45% of their starting temperature, and then to 300 K in a few ps. VASP, in r²SCAN+rVV10 without spin, then relaxed each glass's atoms and volume at 0 K. Springs kept the hot anions from pairing. So fast a quench leaves more disorder than a real glass has, and the composition may really crystallise or unmix.", "cell": "Number 1 of 6. One cell's values scatter about the glass's.", "atoms_in_the_cell": {"Ga": 13, "In": 15, "O": 62, "Sn": 10}, "structure": {"method": "A learned potential's quench, last relaxed in r²SCAN+rVV10 by our DFT code.", "cubic_cell_side_angstrom": 10.84, "positions_angstrom": {"Ga": [[9.74, 4.7, 9.76], [3.49, 5.81, 9.85], [2.04, 4.04, 4.3], [1.18, 0.26, 10.65], [5.57, 7.01, 7.53], [0.21, 3.48, 1.88], [0.54, 6.6, 2.56], [8.72, 7.54, 6.79], [2.35, 8.25, 0.24], [7.54, 7.05, 9.9], [2.28, 1.31, 6.55], [7.9, 5.15, 1.85], [1.06, 8.76, 4.54]], "In": [[7.24, 10.54, 4.99], [6.99, 5.08, 5.0], [3.43, 3.74, 1.34], [5.31, 7.13, 1.53], [4.85, 2.21, 4.22], [4.31, 3.97, 7.17], [10.06, 10.18, 2.24], [1.63, 8.7, 7.9], [7.73, 2.22, 2.44], [7.39, 2.4, 7.14], [10.25, 4.94, 6.61], [6.61, 3.76, 10.26], [9.14, 1.59, 10.25], [4.59, 1.43, 9.9], [10.2, 8.5, 10.4]], "O": [[3.21, 8.14, 6.44], [8.24, 3.49, 0.88], [0.41, 1.35, 6.66], [2.61, 7.31, 9.42], [6.97, 6.62, 2.7], [10.37, 6.88, 7.05], [1.56, 9.46, 9.96], [2.9, 4.93, 5.74], [5.99, 10.76, 9.89], [5.37, 6.25, 5.86], [6.14, 9.35, 2.26], [8.54, 9.66, 3.73], [7.37, 6.84, 7.99], [7.08, 4.09, 3.2], [6.95, 5.62, 0.19], [9.35, 6.48, 10.0], [4.0, 5.73, 0.78], [8.87, 1.11, 5.73], [5.67, 2.78, 8.58], [7.85, 0.73, 0.94], [8.44, 3.42, 9.14], [8.29, 9.37, 6.7], [2.65, 2.78, 7.65], [2.54, 9.81, 4.07], [0.5, 9.43, 6.11], [6.65, 1.31, 3.86], [5.78, 3.38, 5.83], [6.12, 8.0, 10.65], [1.85, 2.13, 4.6], [10.15, 10.65, 0.22], [10.8, 3.67, 0.08], [4.29, 7.46, 3.41], [3.75, 3.79, 3.41], [1.42, 10.44, 1.57], [8.39, 4.05, 6.26], [0.23, 3.95, 5.05], [4.75, 5.61, 8.48], [6.23, 0.41, 6.85], [10.62, 8.29, 3.25], [1.27, 4.84, 2.65], [5.35, 9.55, 4.83], [0.84, 7.4, 0.88], [5.17, 2.76, 0.58], [10.46, 9.24, 8.44], [8.73, 8.6, 1.29], [0.16, 0.33, 3.82], [9.52, 5.99, 2.47], [8.48, 0.74, 8.35], [0.2, 4.37, 8.44], [0.22, 1.41, 9.37], [2.78, 10.57, 7.59], [2.61, 1.44, 10.21], [8.24, 6.87, 5.1], [1.74, 2.4, 1.79], [1.63, 6.99, 4.25], [8.1, 9.05, 9.65], [5.47, 8.84, 7.73], [3.91, 1.05, 5.71], [9.82, 2.57, 2.95], [2.77, 4.15, 10.12], [4.03, 0.73, 2.76], [3.78, 8.75, 1.19]], "Sn": [[2.04, 0.78, 3.03], [7.05, 9.71, 0.56], [8.55, 7.71, 3.23], [3.51, 6.72, 5.04], [4.31, 9.52, 3.03], [7.03, 10.06, 8.29], [1.43, 2.98, 9.28], [10.49, 2.02, 4.83], [9.98, 10.64, 7.1], [4.32, 10.01, 6.45]]}}, "density": {"method": "The volume that VASP's r²SCAN+rVV10 gave after the learned potential's quench.", "known_error": "It was 4% from the measured density (root mean square) in 45 oxide glasses and dense films.", "g_per_cm3": 6.27}, "thermal_conductivity": {"method": "Calculated by the harmonic theory of Allen and Feldman, in r²SCAN+rVV10 without spin, by our plane-wave PAW DFT code. That relaxed the cell's atoms again at its volume, to 0.003 eV/Å, and found its force constants by perturbation theory, at 500 eV and Γ. They were interpolated to 4×4×4 wavevectors, with the long-ranged forces of the Born charges. A mode's diffusivity sums its couplings to the others by the heat flux, and we gave that sum's delta function a Gaussian's standard deviation of 1 meV, which is four spacings of the lower half of the modes. The modes have Bose–Einstein statistics, and the structure is frozen at every temperature. Anharmonicity, the long free paths of sound waves, any electrons' heat and a film's interfaces are left out.", "known_error": "It usually reads low, and it failed its check on films. For about 55 bulk oxide glasses at room temperature, it gave a median 0.8 of the measured value, and 0.65 to 1.1 for eight in ten. About a quarter of those were measured as diffusivities, which we multiplied by our own heat capacities. For 19 oxide and nitride films the median was 0.8 too, but that range was 0.5 to 1.6, and it predicted the changes between one laboratory's films no better than assuming none. In–Zn and In–Ga–Zn oxides read 0.45 to 0.75, and no oxide of Hf or Zr could be checked. Other temperatures are nearly unchecked, and the cold values can be much lower still, as Si₃N₄'s was at 100 K.", "at_300_k_w_per_m_k": 0.785, "along_x_y_and_z_at_300_k_w_per_m_k": [0.789, 0.79, 0.776], "by_temperature_w_per_m_k": {"100 K": 0.438, "150 K": 0.578, "200 K": 0.673, "250 K": 0.739, "300 K": 0.785, "400 K": 0.841, "500 K": 0.872, "600 K": 0.89}}, "dielectric_response": {"method": "Perturbation theory in r²SCAN+rVV10 by our DFT code, on a shifted 2×2×2 mesh, with the ions' part from the harmonic modes at Γ. One soft mode can dominate that part in a cell.", "known_error": "These weren't themselves checked against measurements. In 356 oxide cells both constants were a median 2% above those of a method in VASP, whose static constant erred by about 25% against measured oxides. That one was 1.6 to 1.8 times too high for five of nine films with much La or Zr, and only 0.4 to 0.6 of the four highest measured constants, those of Nb₂O₅, SrTa₂O₆, LaLuO₃ and a bismuth borate.", "electronic_dielectric_constant": 4.14, "static_dielectric_constant": 14.4, "mean_born_charges_e": {"Ga": 2.97, "In": 3.32, "O": -2.07, "Sn": 4.02}}, "run_times": ["r²SCAN+rVV10 relaxation, perturbation theory with a field and Allen–Feldman sums in our DFT code (100 atoms): 691 s on 16 vCPUs (AMD EPYC)."]}